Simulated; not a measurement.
{"formula": "Li5PSe4F2", "space_group": "Amm2", "property": "electric field gradients and quadrupole couplings", "method": {"name": "r²SCAN", "program": "dft", "known_error": "In our tests on 74 crystals, 83 quadrupole couplings of various elements lay typically 10% from the measured ones, and within 25% four times in five, though small ones can be far off."}, "notes": ["The gradients are for atoms at rest. Vzz is the tensor's principal value of largest size. A coupling is the size of eQVzz/h, for the isotope's tabulated quadrupole moment Q (Stone, IAEA, INDC(NDS)-0833, 2021). A site's number counts its element's sites in the structure's order.", "The remaining notes are on the crystal's structure and ground state.", "The gap in r²SCAN is typically 20 to 30% too narrow, by our tests."], "structure": {"cell": {"a": 7.052, "b": 10.466, "c": 5.991}, "sites": [["Li", "2a", 0, 0, 0], ["Li", "8f", 0.2218, 0.1825, 0.3161], ["P", "2b", 0.5, 0, 0.8106], ["Se", "4c", 0.2313, 0, 0.6235], ["Se", "4e", 0.5, 0.1709, 0.0272], ["F", "4d", 0, 0.1483, 0.1713]], "relaxed_in": "r²SCAN", "starting_structure": "a calculated one, made by putting other elements into a structure from the Materials Project or the Crystallography Open Database and relaxing it with the learned potential PET-OMat"}, "values": {"sites": {"Li1": {"Vzz_1e21_V_per_m2": 0.22, "asymmetry": 0.6, "Vzz_axis": "along a", "isotope": "7Li", "quadrupole_coupling_size_MHz": 0.217, "highest_NQR_line_MHz": 0.115}, "Li2": {"Vzz_1e21_V_per_m2": -0.22, "asymmetry": 0.45, "Vzz_axis": "towards a neighbouring F", "isotope": "7Li", "quadrupole_coupling_size_MHz": 0.215, "highest_NQR_line_MHz": 0.111}, "P": {"Vzz_1e21_V_per_m2": 0.46, "asymmetry": 0.49}, "Se1": {"Vzz_1e21_V_per_m2": 47.8, "asymmetry": 0.05}, "Se2": {"Vzz_1e21_V_per_m2": 47.8, "asymmetry": 0.05}, "F": {"Vzz_1e21_V_per_m2": -1.68, "asymmetry": 0.3}}}, "ground_state": {"method": "r²SCAN", "program": "dft", "energy_above_hull_meV_per_atom": 70, "magnetic_order": "none"}, "run_times": {"this_property": ["r²SCAN single point with electric field gradients (12 atoms, 180 k-points): 29 s on 4 vCPUs (Intel Xeon)."]}}